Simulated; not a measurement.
{"formula": "V2O5", "space_group": "C2/m", "property": "band gap under pressure", "method": {"name": "r²SCAN, from cells of slightly less and more volume with the shape and atoms relaxed, at 0 K", "program": "dft", "known_error": "In our tests of r²SCAN on nine mostly stiff crystals without moments, the gap's dE/d ln V was on average 1.0 eV from the measured one and its dE/dP 7 meV per GPa, though a soft crystal's error per GPa can be many times that."}, "notes": ["The remaining notes are on the crystal's structure and ground state.", "In our tests on thirteen oxides of pentavalent V, the gap in r²SCAN was from 13% narrower than the measured one to 30% wider, and more often wider."], "caution": "Some of these results are doubtful; see the notes after them.", "values": {"gap_slope_with_pressure_meV_per_GPa": null, "gap_slope_with_log_volume_eV": 3.38, "least_direct_gap_slope_with_log_volume_eV": 2.23, "hydrostatic_bulk_modulus_GPa": null}, "structure": {"cell": {"a": 11.46, "b": 3.545, "c": 4.395, "beta": 90.1}, "sites": [["V", "4i", 0.1483, 0, 0.1108], ["O", "2a", 0, 0, 0], ["O", "4i", 0.1456, 0, 0.4688], ["O", "4i", 0.3186, 0, -0.0035]], "relaxed_in": "r²SCAN", "starting_structure": "a calculated one from the Open Quantum Materials Database"}, "ground_state": {"method": "r²SCAN", "program": "dft", "energy_above_hull_meV_per_atom": 13, "band_gap_eV": 2.04, "magnetic_order": "none"}, "notes_on_the_results": {"notes": ["With 2% less and more volume (steps of 0.02 in ln V), and the shape and atoms relaxed, the pressure changes by +0.74 and −0.58 GPa, which is a bulk modulus of 33.1 GPa. Each 1% of volume changes a by −0.10%, b by 0.06% and c by 1.04%, and the angles too. Since layers, chains and molecules are too easily squeezed without dispersion forces, that modulus can't be trusted, and nor can a slope per GPa, so neither counts as a result.", "The r²SCAN gap changes by −69 meV when squeezed and by +66 meV when stretched, so dE/d ln V is 3.38 eV and dE/dP is −102.0 meV per GPa.", "The least direct gap changes by −44 meV when squeezed and by +45 meV when stretched, so its dE/d ln V is 2.23 eV and its dE/dP is −67.5 meV per GPa.", "The remaining notes are on the crystal's structure and ground state.", "The crystal lies 13 meV per atom above another structure of this formula, one from our own calculations in space group P4/n."]}, "run_times": {"this_property": ["r²SCAN relaxation in a fixed cell, 7 runs (7 atoms, 480 k-points): from 7 s (1 step) to 11 s (3 steps) on 16 vCPUs (AMD EPYC), summing to 68 s.", "r²SCAN single point with band energies, 3 runs (7 atoms, 120 k-points): from 8 s (bands at 75 k-points) to 9 s (bands at 86 k-points) on 4 vCPUs (AMD EPYC), summing to 26 s.", "Together these used 20 vCPU-minutes."]}}